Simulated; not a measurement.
{"formula": "AgIrSbO6", "space_group": "P-31c", "property": "Bader charges", "method": {"name": "r²SCAN, with Bader's analysis of the density", "program": "our DFT code", "known_error": "In our tests on over 100 crystals, our DFT code's and VASP's mean charges of an element differed by 0.01 e in the median, and by about 0.3 e at most, in perchlorates, where our DFT code's match a calculation with all the electrons."}, "notes": ["A Bader charge is not an oxidation state: in a salt it's usually smaller, and in an alloy it also counts how the atoms share the space.", "Our own script averages the atoms' charges, and gives any maximum of the density on a bond between two like atoms of a non-metal or metalloid to those atoms.", "Electrons between the atoms, as in an electride, count as an atom's unless the density has a maximum there.", "The values leave out spin–orbit coupling.", "The remaining notes are on the crystal's structure and ground state.", "A non-collinear magnetic order, of which none was calculated, may be lower.", "Without a U, r²SCAN can turn an insulating oxide or halide with moments into a metal.", "The magnetic orders were compared without spin–orbit coupling, which is strong on Ir, and can change which is lowest.", "r²SCAN can give a metal moments that are too large, or that the real one lacks, and can choose the wrong order."], "caution": "The crystal's structure or ground state is in some doubt; see the notes after the results.", "values": {"mean_charges_e": {"Ag": 0.99, "Ir": 2.16, "Sb": 2.97, "O": -1.02}, "mean_basin_volumes_Å3": {"Ag": 16.4, "Ir": 11.1, "Sb": 9.5, "O": 12.8}}, "structure": {"cell": {"a": 5.246, "c": 9.572}, "sites": [["Ag", "2b", 0, 0, 0], ["Ir", "2c", "1/3", "2/3", 0.25], ["Sb", "2d", "2/3", "1/3", 0.25], ["O", "12i", 0.0092, 0.3754, 0.1381]], "relaxed_in": "r²SCAN", "starting_structure": "a calculated one from the Alexandria database"}, "ground_state": {"method": "r²SCAN", "program": "our DFT code", "energy_above_hull_meV_per_atom": 74, "magnetic_order": "antiferromagnetic"}, "notes_on_the_results": {"notes": ["The remaining notes are on the crystal's structure and ground state.", "In its magnetic order, a distortion strains the crystal by up to 0.3% and shifts atoms by up to 0.02 Å, which is averaged out in the structure that is given."]}, "run_times": {"this_property": ["Our DFT code, r²SCAN single point with Bader charges (36 atoms, 192 k-points, spin-polarised): 56 s on 16 vCPUs (AMD EPYC)."]}}